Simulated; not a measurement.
{"formula": "BiCrO4", "space_group": "Cmmm", "property": "magnetic ordering temperature, exchange couplings and magnons", "method": {"name": "r²SCAN+U (U = 1 eV on Cr) fit to collinear orders' energies, with a classical Monte Carlo", "program": "The DFT code and UppASD 6.0.2", "known_error": "On oxides and fluorides with a U it was mostly too low, and came within a quarter of the measured ordering temperature for 7 of 9 in our first test but only 1 of 11 in a second, where it gave 0.1 to 2 times the measured one, and it was far too high for a ferromagnetic iodide."}, "notes": ["The couplings are from the energies of collinear orders, with the relaxed crystal held. 26 runs were made, in cells of up to 24 atoms. The k-meshes have 72 to 144 points. The order's distortion, which is averaged out of the structure, is left out of these runs too. It lowers the calculated order, so the model can understate that order's stability and its ordering temperature.", "The magnons are from linear spin-wave theory without anisotropy.", "The Curie–Weiss temperature is much rougher than an ordering temperature, and can have the wrong sign where couplings compete.", "A coupling's neighbours are the number of such pairs that an atom of its first site has, on average.", "With the same couplings, quantum spins S would have mean-field and Curie–Weiss temperatures (S + 1)/S times as large as these classical ones.", "With a U the couplings and magnons may still be too strong. Classical spins order too low, which can hide that in the temperature.", "The values leave out spin–orbit coupling.", "The remaining notes are on the crystal's structure and ground state.", "In our tests on oxides, the gap in r²SCAN with a U missed measured ones by 0.5 eV on average, and was about as often too wide as too narrow.", "r²SCAN+U can choose the wrong magnetic order, or give one to a crystal that really has none."], "caution": "Some of these results are doubtful; see the notes after them.", "structure": {"cell": {"a": 6.545, "b": 6.675, "c": 3.232}, "sites": [["Bi", "2a", 0, 0, 0], ["Cr", "2c", 0.5, 0, 0.5], ["O", "4g", 0.3169, 0, 0], ["O", "4j", 0, 0.2044, 0.5]], "relaxed_in": "r²SCAN+U (U = 1 eV on Cr)", "starting_structure": "a calculated one from the Open Quantum Materials Database"}, "values": {"neel_temperature_K": 25, "mean_field_temperature_K": 47, "curie_weiss_temperature_K": -10.0, "model_keeps_the_order": true, "magnon_bandwidth_meV": 19, "fastest_magnon_speed_km_per_s": 3.5, "slowest_magnon_speed_km_per_s": 1.4, "mean_spins_with_what_they_induce_μB": {"Cr": 3.0}, "chief_couplings": [{"pair": "Cr–Cr", "distance_Å": 3.23, "neighbours": 2, "spins": "parallel", "J_meV": 4.85}, {"pair": "Cr–Cr", "distance_Å": 4.67, "neighbours": 4, "spins": "half opposed", "J_meV": 0.52}, {"pair": "Cr–Cr", "distance_Å": 5.68, "neighbours": 8, "spins": "half opposed", "J_meV": -0.97}, {"pair": "Cr–Cr", "distance_Å": 6.46, "neighbours": 2, "spins": "parallel", "J_meV": -1.02}, {"pair": "Cr–Cr", "distance_Å": 6.55, "neighbours": 2, "spins": "opposed", "J_meV": -0.74}, {"pair": "Cr–Cr", "distance_Å": 6.68, "neighbours": 2, "spins": "opposed", "J_meV": -1.02}, {"pair": "Cr–Cr", "distance_Å": 7.3, "neighbours": 4, "spins": "opposed", "J_meV": -0.26}]}, "ground_state": {"method": "r²SCAN+U", "program": "dft", "energy_above_hull_meV_per_atom": 145, "magnetic_order": "antiferromagnetic"}, "notes_on_the_results": {"notes": ["They are fitted to E = −Σ J e·e over pairs of unit vectors, so a positive J favours parallel spins. There are 7 couplings, out to 7.3 Å, which take in those of longer bonds. The fit misses the energies by 0.37 meV per spin, where those energies span 18 meV per spin. So large a misfit could hide weak couplings that matter, so the results are rough.", "All of one atom's couplings add up to: Cr +12.2 meV. In such a sum each counts as positive where it favours this order. In the model, parallel spins lie 7.4 meV per spin above this order, with the structure held.", "In the model this order is stable against every small turn, so no spiral, canting or other order lies lower.", "Couplings that oppose this order cancel 36% of those that favour it. The Monte Carlo's figure is sensitive to errors in that share.", "The remaining notes are on the crystal's structure and ground state.", "Another structure of this formula, one built by analogy with a form of BiVO₄, in space group I4_1/a, lies 83 meV per atom below the crystal.", "In its magnetic order, a distortion shifts atoms by up to 0.01 Å, which is averaged out in the structure that is given."]}, "run_times": {"this_property": ["r²SCAN+U single point, 10 runs (12 atoms, spin-polarised): from 17 s (5×5×5 k-mesh) to 28 s (120 k-points) on 4 vCPUs (Intel Xeon), summing to 3.8 min.", "r²SCAN+U single point, 16 runs (24 atoms, spin-polarised): from 5 s (72 k-points) to 23 s (75 k-points) on 16 vCPUs, summing to 3.6 min.", "UppASD, classical Heisenberg Monte Carlo temperature scan with the model's ground state and spin waves (2 spins and 24 couplings per cell, supercells of some thousands of spins): 20 s on 16 vCPUs (AMD EPYC).", "Together these used 78 vCPU-minutes."]}}